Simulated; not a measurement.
{"formula": "CaTeO4", "space_group": "I4_1/a", "property": "spin–orbit splittings at the band edges", "method": {"name": "r²SCAN with spin–orbit coupling", "program": "dft", "known_error": "In our tests on 11 semiconductors with no atom heavier than tellurium, r²SCAN's split-off energies were typically 5% under the measured ones (in Carrier and Wei, arXiv:cond-mat/0403409), while its gaps are usually too narrow, and its spin splittings have had only one test against measurement (Sakano et al., arXiv:1205.3005)."}, "notes": ["The bands, and so the gap, were made self-consistent with spin–orbit coupling, with no atom moved.", "The crystal has an inversion, which with time reversal keeps every level twofold, so no band's spins are split.", "The remaining notes are on the crystal's structure and ground state.", "The gap in r²SCAN is typically 20 to 30% too narrow, by our tests."], "values": {"r²SCAN_gap_without_the_coupling_eV": 2.95, "r²SCAN_gap_with_the_coupling_eV": 2.96, "valence_top_at": "Γ", "conduction_bottom_at": "Γ", "valence_spin_splitting_meV": 0, "valence_spin_splitting_coefficient_α_eV_Å": 0, "conduction_spin_splitting_meV": 0, "conduction_spin_splitting_coefficient_α_eV_Å": 0}, "structure": {"origin_choice": 2, "cell": {"a": 5.262, "c": 11.422}, "sites": [["Ca", "4a", 0, 0.25, 0.125], ["Te", "4b", 0, 0.25, 0.625], ["O", "16f", 0.165, 0.0056, 0.7098]], "relaxed_in": "r²SCAN", "starting_structure": "a calculated one from the Open Quantum Materials Database"}, "ground_state": {"method": "r²SCAN", "program": "dft", "energy_above_hull_meV_per_atom": 56, "magnetic_order": "none"}, "notes_on_the_results": {"notes": ["Without the coupling, neither edge is a threefold level that lies clear of the other bands, so no split-off energy is given.", "The remaining notes are on the crystal's structure and ground state.", "The crystal lies 56 meV per atom above another structure of this formula, one from the Materials Project in space group Pbcn."]}, "run_times": {"this_property": ["r²SCAN+SOC single point with band energies (12 atoms, 75 k-points, with a search for the band edges over many further k-points): 11 s on 16 vCPUs (Intel Xeon)."]}}